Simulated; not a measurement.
{"fragment": "SiHCl2", "formula": "SiHCl2", "covered_by": "I*, 8 in the cell, or 5.9 a nm²", "face": "Mo₃Si(110)", "about": "Part of a network of reactions for the thermal atomic layer deposition of Mo3Si on itself. The slab was cut from the crystal at rev-vdW-DF2's lattice (a = 4.891 Å), and is 6.7 Å thick, with its lowest 44% of atoms held and Si outermost. In rev-vdW-DF2 it had the lowest surface energy of 15 endings of 5 low-index faces that aren't polar, each in its smallest cell, at chemical potentials midway between those of the film's equilibria with its two neighbouring solids. In rev-vdW-DF2's tests of this slab with Cl, CO and an adatom, a finer k-mesh than the energies' moved an energy of adsorption by up to 0.008 eV (0.5%), a wider cell (where the site was the same) by 0.005 eV (0.3%), and more held layers by 0.05 eV (3.1%), where the percentages are of those energies' mean size.", "method": "Plane-wave PAW DFT in our DFT code. rev-vdW-DF2 made the structures and vibrations, from starts that learned potentials proposed, and r²SCAN+rVV10, optB88-vdW and RPBE are single points on those structures. optB88-vdW is close kin to rev-vdW-DF2, so their agreement shows little. RPBE has no dispersion, so it binds large fragments too weakly, to the slab and to each other. A star marks what is adsorbed. Energies are electronic, with no zero-point energy unless they say so. PET-MAD ran with D3 dispersion. The slab is Mo48Si24, with its lowest 32 atoms held, in a cell of 1.35 nm² by 22.5 Å, with a dipole correction. Its k-mesh is 2×2 shifted for structures and 3×3 shifted for energies, which are extrapolated from a Gaussian smearing of 0.2 eV. Each energy had a search for lower electronic states. rev-vdW-DF2's also tested for a magnet, and the other methods have spin only where it found one. In a bond or a structure the slab's atoms are marked (s) and the layer's (l), and z is from the slab's highest atom under the layer alone. Atoms count as bonded within 1.22 times the sum of their covalent radii plus 0.1 Å, and hollows of different stacking aren't told apart. Wavenumbers are with the slab held still, so by the reduced mass the stretch of a bond to one of its atoms is too low, by up to about half where that atom is much the lighter. The layer is held still too, so the stretch of a heavy atom's bond to one of its light atoms can be several times too low. The layer's copies are spectators, and whatever the equation names is added to them. Every structure has that same count, which stay whole on the slab but are arranged anew, and its energy is taken against the layer alone, as its own search arranged it, which needn't be the lowest way. What is added can squeeze the spectators into the rest of a small cell, which can cost more than on a wide face at this coverage. Only a metal atom that is added, bare or in a complex, may bond to spectators, and not if one of its ligands is their like. Any other bond to one counts as another species, and so as another step. Whether such a layer would form, or last at a process's temperature, isn't tested here.", "the_layer_alone_in_rev-vdW-DF2": {"copies_by_their_bonds": {"I to 1 Mo and 1 Si": 8}}, "known_errors": ["Against 9 binding energies of H, O and small molecules on Ru, Rh and Ir, derived from measurements, the mean absolute error was 0.33 eV (29% of the mean size) in rev-vdW-DF2, 0.49 (43%) in r²SCAN+rVV10, 0.33 (29%) in optB88-vdW and 0.29 (25%) in RPBE. In rev-vdW-DF2, all of them were too strong. RPBE's error is mostly that of NH₃ and two alkanes, which it binds too weakly or not at all. In rev-vdW-DF2, 7 differences between them of over 0.2 eV (0.61 on average) were 25% off, and 100% had the right sign. So rev-vdW-DF2 missed our pass mark (0.2 eV and 25%, with differences under 50% off and 85% right in sign). Trends between faces are barely tested. No measured case had a halogen, a precursor or a large ligand, or was on Mo or a compound.", "That check is of clean faces. Among spectators only two values were checked, water's binding among O on Ru and CO's barrier to burning among O on Rh (with 0.44 of a layer, against the measured 0.5), and the mean absolute error was 0.18 eV (20% of the mean size) in rev-vdW-DF2, 0.33 (37%) in r²SCAN+rVV10, 0.18 (21%) in optB88-vdW and 0.27 (30%) in RPBE. These are too few for a pass.", "A lower arrangement may exist. A fragment that is no step's reactant has seldom had such a start.", "Of 161 random states and tops on covered faces, a search twice as long from another seed found one lower by over 0.1 eV for 29 (18%), by 1.12 eV at most, and only a higher one for 25. It found one for 1 of the 2 that had none.", "In 14 random cases with no spin in the narrower cells, VASP's r²SCAN+rVV10 gave the saddles' heights over their two ends within 0.008 eV of this program's on average (1.0% of their mean size), and 0.04 eV at worst."], "search": "The learned potential PET-MAD relaxed 64 starts, and then 32 changes to the lowest. Some were set aside, as it bonded to a spectator (26 starts); a spectator rose out of contact with the slab (4 starts); two spectators came within bonding distance (2 starts). Another learned potential relaxed the lowest again. DFT relaxed 5 of the proposed structures.", "reaction": "2 HCl(g) + SiH4(g) → SiHCl2* + 2.5 H2(g)", "its_energy_eV": {"covered": {"rev-vdW-DF2": -0.92, "r²SCAN+rVV10": -0.83, "optB88-vdW": -0.94, "RPBE": 0.59, "range": "1.53 eV, 187% of their mean size (0.11 eV without RPBE)", "signs": "differ, but only by RPBE's"}, "clean": {"rev-vdW-DF2": -2.85, "r²SCAN+rVV10": -2.9, "optB88-vdW": -2.84, "RPBE": -2.02}}, "rise_from_the_clean_face_eV": {"rev-vdW-DF2": 1.93, "r²SCAN+rVV10": 2.07, "optB88-vdW": 1.9, "RPBE": 2.61, "range": "0.71 eV, 33% of their mean size (0.17 eV without RPBE)", "signs": "agree"}, "in_rev-vdW-DF2": {"bonded": "Si to 1 Mo and 1 Si; Cl to 1 Si", "bonded_on_the_clean_face": "Si to 2 Mo and 2 Si; H to 1 Mo", "bonds_to_the_slab_Å": {"Si2–Mo(s)": [2.56], "Si2–Si(s)": [2.91], "Cl4–Si(s)": [2.48]}, "own_bonds_Å": {"Cl1–Si2": 2.1, "Si2–H3": 1.49, "Si2–Cl4": 2.24}, "bader_charge_e": -0.42, "bader_charges_e": {"Cl1": -0.75, "Si2": 1.67, "H3": -0.64, "Cl4": -0.71}, "work_function_eV": {"the_layer_alone": 4.83, "with_it": 5.12}, "wavenumbers_cm-1": "53 95 111 113 133 198 252 349 477 749 780 2140", "to_the_nearest_spectators_Å": ["Cl4–I(l) 3.38", "Cl4–I(l) 3.47", "Si2–I(l) 3.52"], "structure_Å": "Cl1 0.00 0.00 3.43; Si2 -0.28 1.53 2.03; H3 0.19 2.73 2.77; Cl4 -2.44 1.92 2.50; Mo(s) 0.03 1.25 -0.49; Si(s) -2.30 2.18 0.04; I(l) -4.98 4.10 2.03; I(l) -3.61 -1.31 1.99; I(l) 3.06 2.62 2.02"}, "doubts": ["Some of these results are doubtful; see the notes after them."], "notes_on_the_results": {"doubts": ["In rev-vdW-DF2 1 of 5 starts of SiHCl2* didn't stay as they were. The lowest of those bonded to a spectator, or changed or pushed off one, 0.26 eV above the given state."]}, "run_times": ["a search for a fragment's layers with the learned potential PET-MAD (84 atoms): 1,198 s on 16 vCPUs (AMD EPYC).", "anneals by molecular dynamics, and relaxations with a learned potential, and not DFT (80 atoms): 90 s on one shared H100.", "relaxations with a learned potential, and not DFT, 2 runs (80 to 84 atoms): 1 s each on one shared H100.", "rev-vdW-DF2 relaxation of a slab in our DFT code, 8 runs (80 to 84 atoms): 74 to 263 s each on 16 vCPUs (AMD EPYC, Intel Xeon).", "rev-vdW-DF2 single point on a slab in our DFT code, with a search for lower electronic states, 4 runs (80 to 84 atoms): 39 to 406 s each on 16 vCPUs (AMD EPYC, Intel Xeon).", "a search for a fragment's poses with the learned potential PET-MAD (76 atoms): 436 s on 16 vCPUs (AMD EPYC).", "a search for a fragment's poses among spectators with the learned potential PET-MAD (84 atoms): 209 s on 16 vCPUs (AMD EPYC).", "r²SCAN+rVV10 single point on a slab in our DFT code, with a search for lower electronic states, 2 runs (80 to 84 atoms): 162 to 170 s each on 16 vCPUs (AMD EPYC).", "optB88-vdW single point on a slab in our DFT code, with a search for lower electronic states, 2 runs (80 to 84 atoms): 74 to 84 s each on 16 vCPUs (AMD EPYC).", "RPBE single point on a slab in our DFT code, with a search for lower electronic states, 2 runs (80 to 84 atoms): 51 to 136 s each on 16 vCPUs (AMD EPYC, Intel Xeon).", "rev-vdW-DF2 force constants of an adsorbate by finite differences in our DFT code (84 atoms): 395 s on 16 vCPUs (AMD EPYC)."]}